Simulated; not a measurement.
{"formula": "TiTa2Fe8Al", "space_group": "P3m1", "property": "orbital make-up of the electronic states", "method": {"name": "r²SCAN, with Löwdin's projections of the states", "program": "our DFT code", "known_error": "In our tests on 61 crystals, our DFT code and VASP agreed within 0.05 eV on a centre and 1 point on a share nine times in ten, but another choice of orbitals often changes a share by 10 to 60% of itself, and typically moves a centre by 0.1 eV, or by 0.3 for an early metal's d and 0.7 for a metal's p."}, "notes": ["Our DFT code projects the states on free atoms' orbitals, made orthogonal by Löwdin's method, and our own script averages over energy, so counts and shares are approximate.", "A shell's centre is the mean energy of the middle 80% of its filled states, over all its element's atoms, and its marks are the means around their 10% and 90% points. Its count includes its share of the bonds, so a formally empty shell has one too.", "Energies are from the Fermi level, and states are counted down to −12 eV, or −17 for Ti 3d, Ta 5d and Al 3p. A shell may have gaps between its marks, so its centre is a mean and needn't be a level. Weight in a distant band can pull a mark far out, and the centre too.", "Densities of states are of both spins, and are converged to about 5%, except beside narrow peaks and in dips. Those at the Fermi level are averaged over about 0.1 eV, so beside a steep edge they take in its tail.", "The rest of the states lies in shells that aren't named, such as most elements' outer s, or in no orbital, as between the atoms. Most metals' empty p shells aren't projected on, so their neighbours' counts and shares take in part of that weight.", "These states are calculated without spin–orbit coupling, which would split Ta 5d.", "The remaining notes are on the crystal's structure and ground state.", "r²SCAN puts the magnetic metals Cr, Fe and Co too low in energy beside many of their compounds, so one that has been made can seem unstable, most of all where that element is among its competing phases.", "r²SCAN can give a metal moments that are too large, or that the real one lacks, and can choose the wrong order."], "values": {"filled_shells": {"Ti 3d": {"electrons_per_atom": 2.9, "centre_eV": -2.11, "lower_mark_eV": -4.4, "upper_mark_eV": -0.5}, "Ta 5d": {"electrons_per_atom": 4.1, "centre_eV": -2.69, "lower_mark_eV": -4.9, "upper_mark_eV": -0.8}, "Fe 3d": {"electrons_per_atom": 6.8, "centre_eV": -2.6, "lower_mark_eV": -4.5, "upper_mark_eV": -0.9}, "Al 3p": {"electrons_per_atom": 2.6, "centre_eV": -3.73, "lower_mark_eV": -6.4, "upper_mark_eV": -1.0}}, "states_at_the_fermi_level_per_eV_per_atom": 0.64, "mean_states_per_eV_per_atom_in_ranges_from_the_fermi_level": {"−1.5 to 0 eV": 0.98, "−0.3 to 0 eV": 0.62, "0 to 0.3 eV": 0.55, "0 to 1.5 eV": 0.89}, "shares_at_the_fermi_level_percent": {"Fe 3d": 54, "Ta 5d": 17, "Ti 3d": 10, "Al 3p": 5, "the rest": 14}, "states_at_the_fermi_level_per_eV_per_atom_of_its_element": {"Ti 3d": 0.8, "Ta 5d": 0.66, "Fe 3d": 0.52, "Al 3p": 0.36}}, "structure": {"cell": {"a": 4.82, "c": 7.826}, "sites": [["Ti", "1a", 0, 0, 0], ["Ta", "1a", 0, 0, 0.3818], ["Ta", "1b", "1/3", "2/3", 0.8737], ["Fe", "1c", "2/3", "1/3", 0.4403], ["Fe", "1c", "2/3", "1/3", 0.9417], ["Fe", "3d", 0.497, 0.503, 0.1899], ["Fe", "3d", 0.835, 0.165, 0.69], ["Al", "1b", "1/3", "2/3", 0.4998]], "relaxed_in": "r²SCAN", "starting_structure": "a calculated one, made by putting other elements into a structure from the Materials Project or the Crystallography Open Database and relaxing it with the learned potential PET-OMat"}, "ground_state": {"method": "r²SCAN", "program": "our DFT code", "energy_above_hull_meV_per_atom": 38, "magnetic_order": "ferrimagnetic"}, "notes_on_the_results": {"notes": ["Within 1.5 eV of the Fermi level the density of states, per eV and atom and averaged over about 0.1 eV, is highest (1.70) at the lower end of that range. Within 1.5 eV of the Fermi level it is lowest (0.51) at +0.15 eV."]}, "run_times": {"this_property": ["Our DFT code, r²SCAN single point with density of states (12 atoms, 405 k-points, 2,304-point k-mesh for the density of states, spin-polarised): 87 s on 16 vCPUs (AMD EPYC)."]}}